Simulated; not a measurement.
{"formula": "Fr2LiLuCl6", "space_group": "Fm-3m", "property": "refractive index and optical absorption", "method": {"name": "r²SCAN+rVV10 by independent particles, moved to HSE06's gap, without excitons, local fields, phonons or spin–orbit coupling", "program": "dft", "known_error": "In our tests on 54 crystals with direct gaps over 1.2 eV, it missed the refractive index measured below the gap by 3% on average, while Abbe numbers were about a quarter too high, and absorption near the edge was often only half the measured."}, "notes": ["The onsets rest on HSE06's gap, which is too narrow in such halides, and leave out excitons, which lower a real edge and so take back part of that error. In our tests on five, that gap lay from 1.5 eV under the measured edge of absorption to 0.3 above it.", "The remaining notes are on the crystal's structure and ground state.", "Nearly all the compounds of Fr from which the hull is built are copies of like elements' compounds, so a missing competing phase is likelier than usual.", "The gap of a halide in r²SCAN+rVV10 is typically 25 to 35% too narrow, by our tests.", "With spin–orbit coupling a gap in r²SCAN+rVV10 is usually too narrow, so it needn't be nearer the real one than the gap without."], "caution": "Some of these results are doubtful; see the notes after them.", "values": {"refractive_index_at_long_wavelengths": 1.75, "electronic_permittivity": 3.07, "refractive_index_at_589_nm": 1.78, "abbe_number": 48, "onset_of_direct_absorption_at_1_per_μm_eV": 6.83, "onset_above_band_gap_eV": 0.07, "onset_of_direct_absorption_at_10_per_μm_eV": 7.01, "direct_absorption_at_589_nm_per_μm": 0, "efficiency_of_an_ideal_solar_cell_0.5_μm_thick_by_direct_absorption_percent": 0.0}, "structure": {"cell": {"a": 10.394}, "sites": [["Fr", "8c", 0.25, 0.25, 0.25], ["Li", "4a", 0, 0, 0], ["Lu", "4b", 0.5, 0.5, 0.5], ["Cl", "24e", 0.2515, 0, 0]], "relaxed_in": "r²SCAN+rVV10", "starting_structure": "a guess, made by putting other elements into another crystal's structure, with its cell estimated from like compounds, by learned potentials and a fit to DFT's volumes"}, "ground_state": {"method": "r²SCAN+rVV10", "program": "dft", "energy_above_hull_meV_per_atom": 0, "magnetic_order": "none"}, "notes_on_the_results": {"notes": ["Every transition is moved up by 0.94 eV, which makes the least direct gap 6.77 eV, as in HSE06. That is also its band gap.", "The transition across r²SCAN+rVV10's least direct gap, at Γ, is forbidden or nearly so: its Kane energy 2|p|²/m is under 0.01 eV. The first transition at that point whose mean Kane energy is 1 eV or more lies 0.07 eV higher.", "Up to 14 eV, the mean ε₂, smoothed by 0.1 eV, has peaks of 4.3 at 7.6 eV and 5.1 at 10.1 eV.", "Spin–orbit coupling, which is left out, narrows the least direct gap by 0.14 eV, and may move the onsets by as much."]}, "run_times": {"this_property": ["HSE06 single point with band energies (10 atoms, 16 k-points, bands at 2 k-points): 10 s on 16 vCPUs (Intel Xeon).", "r²SCAN+rVV10 single point with independent-particle optics, 2 runs (10 atoms, 4×4×4 k-mesh): 34 s (1 k-point for the optics, 37 empty bands) and 3.2 min (60 empty bands, k·p interpolation between the k-points) on 4 vCPUs (Intel Xeon).", "Together these used 18 vCPU-minutes."]}}